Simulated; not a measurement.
{"material": "bilayer CrI₃", "family": "bilayers of layered halides, oxides and other crystals", "design": {"layer": "CrI3"}, "joint": "bilayer CrI₃", "method": "Two layers in vacuum, at 0 K, with their atoms and lattice relaxed in r²SCAN+rVV10 (PAW, 500 eV, and 700 eV for the lattice). They are also pressed up to 1.2 Å closer and relaxed again, and the lower minimum is kept. Stiffnesses are those between the layers' centres of mass, with each plane of atoms free to move as a whole, and that for shear is the mean of two directions. The parted layers keep the joint's lattice. Where a crystal has two unlike gaps that alternate, only one is calculated. Band gaps are found on a k-mesh, where any spin–orbit shift is r²SCAN's, and any shift to HSE06 is interpolated from a mesh that may be coarser. Energies and forces have no spin–orbit coupling or dipole correction. No other stacking, magnetic order or charge-density wave is sought.", "check_against_measurements": {"summary": "The gap was compared with those of 43 bulk crystals (Crystallography Open Database), 36 of them with halogens outermost. On the 40 that gave a value it was 0.02 Å too wide on average, and 0.11 Å off in a change between two of them, against 1.0 Å for predicting none. Only three had gaps under 2 Å, which came out about 0.16 Å too narrow, and without them the error is 0.09 Å against 0.46. All but one had at most 8 atoms in a layer's cell, as only half of the list does. The comparison leaves out hydroxides, which are unchecked, and five layers with pnictogens outermost that had been compared earlier, one of which was 1.1 Å wider than its bulk crystal. The stiffnesses were compared with 13 crystals' each, nearly all from a bulk crystal's elastic constants or vibrations, which needn't be a bilayer's. A change in the shear stiffness was off by a factor of 2.3, against 2.7 for predicting none, and one in the normal stiffness by a factor of 2.6, which is no better than predicting none. Without that same pnictogen the factors are 1.5 and 1.9. The work of separation is unchecked.", "properties": {"gap between the layers": {"bar": "met", "least_change_taken_as_resolved": "0.35 Å"}}, "failed": {"normal stiffness": "an error in a change of 0.96 in the logarithm, against a bar of 0.25 and 0.88 for predicting no change"}}, "start": "The layers began as those of CrBr₃ lie, with their elements replaced. Their gap began at 3.52 Å. Once relaxed, they were pressed 1.2 Å closer and relaxed again, which led to the same energy, within 0.002 J/m².", "spins": "The spins began parallel. In one layer as it began, they lower the cell's energy by 5.37 eV. The cell's moment is 12.00 μB.", "k_mesh": [9, 9], "values": {"normal_stiffness_GPa_per_nm": 37.8, "breathing_mode_per_cm": 24.7, "breathing_mode_share_of_rigid_motion": 1.0, "shear_stiffness_GPa_per_nm": 9.7, "shear_modes_per_cm": [12.5, 12.5], "gap_between_outermost_nuclei_angstrom": 3.527, "nearest_atoms": "I–I", "nearest_distance_angstrom": 4.18, "work_of_separation_J_per_m2": 0.213, "rigid_pull_angstrom_and_J_per_m2": [[-0.3625, 0.0369], [-0.1825, 0.0079], [-0.0025, 0.0], [0.1775, 0.0053], [0.3575, 0.018], [0.5375, 0.0345], [0.7175, 0.0524], [0.8975, 0.07], [1.0775, 0.0865]], "one_layer_as_it_lies_in_the_joint": {"method": "HSE06 without spin–orbit coupling", "band_gap_eV": 2.04}, "bilayer": {"method": "HSE06 without spin–orbit coupling", "band_gap_eV": 1.93}}, "structure_before_relaxing": {"lattice_angstrom": [[6.8234, 0.0, 0.0], [-3.4117, 5.9092, 0.0], [0.0, 0.0, 25.92]], "symbols": ["Cr", "I", "I", "I", "I", "I", "I", "Cr", "Cr", "I", "I", "I", "I", "I", "I", "Cr"], "positions_angstrom": [[0.0, 0.0, 9.654], [4.549, 3.939, 11.2], [2.274, 0.0, 8.107], [1.137, 1.97, 11.2], [-1.137, 1.97, 8.107], [2.275, 3.94, 8.107], [4.549, 0.0, 11.2], [3.412, 1.97, 9.653], [3.412, 1.97, 16.267], [1.137, 5.909, 17.813], [5.686, 1.97, 14.72], [-2.274, 3.939, 17.813], [2.275, 3.939, 14.72], [2.275, 0.0, 14.72], [1.137, 1.97, 17.813], [0.0, 3.939, 16.266]], "layer": [0, 0, 0, 0, 0, 0, 0, 0, 1, 1, 1, 1, 1, 1, 1, 1]}, "structure": {"lattice_angstrom": [[6.8975, 0.0, 0.0], [-3.4488, 5.9734, 0.0], [0.0, 0.0, 25.92]], "symbols": ["Cr", "I", "I", "I", "I", "I", "I", "Cr", "Cr", "I", "I", "I", "I", "I", "I", "Cr"], "positions_angstrom": [[0.0, 0.0, 9.631], [4.472, 3.987, 11.198], [2.233, 0.119, 8.067], [1.209, 1.88, 11.198], [-1.22, 1.875, 8.067], [2.435, 3.98, 8.067], [4.665, 0.107, 11.198], [3.449, 1.991, 9.637], [3.449, 1.991, 16.285], [1.014, 5.976, 17.855], [5.689, 2.103, 14.725], [-2.233, 3.864, 17.855], [2.232, 3.875, 14.725], [2.425, -0.005, 14.725], [1.22, 2.107, 17.855], [0.0, 3.982, 16.292]], "layer": [0, 0, 0, 0, 0, 0, 0, 0, 1, 1, 1, 1, 1, 1, 1, 1]}, "run_times": ["r²SCAN+rVV10 single points, 2 runs (8 atoms): 7 to 29 s each on 16 vCPUs (AMD EPYC, Intel Xeon).", "r²SCAN+rVV10 relaxation of the lattice in the DFT code, 2 runs (16 atoms): 252 to 921 s each on 16 vCPUs (AMD EPYC, Intel Xeon).", "r²SCAN+rVV10 relaxation, 3 runs (8 to 16 atoms): 31 to 107 s each on 16 vCPUs (AMD EPYC, Intel Xeon).", "r²SCAN+rVV10 single points, 42 runs (16 atoms): 25 to 333 s each on 16 vCPUs (AMD EPYC, Intel Xeon).", "r²SCAN+rVV10 band edges, 4 runs (8 to 16 atoms): 27 to 43 s each on 16 vCPUs (AMD EPYC).", "HSE06 band edges, 2 runs (8 to 16 atoms): 290 to 726 s each on 16 vCPUs (AMD EPYC, Intel Xeon)."]}